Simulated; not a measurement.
{"formula": "BaPaPO2", "space_group": "P4mm", "property": "Bader charges", "method": {"name": "r²SCAN, with Bader's analysis of the density", "program": "our DFT code", "known_error": "In our tests on over 100 crystals, our DFT code's and VASP's mean charges of an element differed by 0.01 e in the median, and by about 0.3 e at most, in perchlorates, where our DFT code's match a calculation with all the electrons."}, "notes": ["A Bader charge is not an oxidation state: in a salt it's usually smaller, and in an alloy it also counts how the atoms share the space.", "Our own script averages the atoms' charges, and gives any maximum of the density on a bond between two like atoms of a non-metal or metalloid to those atoms.", "The values leave out spin–orbit coupling.", "The remaining notes are on the crystal's structure and ground state.", "Few compounds of Pa have been made, so a missing competing phase is likelier than usual.", "Where empty 5f levels set the gap, that in r²SCAN can be far narrower than a hybrid functional's, and we haven't tested it against measurement.", "With spin–orbit coupling a gap in r²SCAN is usually too narrow, so it needn't be nearer the real one than the gap without."], "values": {"mean_charges_e": {"Ba": 1.43, "Pa": 2.63, "P": -1.52, "O": -1.27}, "mean_basin_volumes_Å3": {"Ba": 25.5, "Pa": 18.1, "P": 31.7, "O": 16.2}}, "structure": {"cell": {"a": 4.386, "c": 5.601}, "sites": [["Ba", "1a", 0, 0, 0], ["Pa", "1b", 0.5, 0.5, 0.4008], ["P", "1b", 0.5, 0.5, 0.8847], ["O", "2c", 0.5, 0, 0.3527]], "relaxed_in": "r²SCAN", "starting_structure": "a calculated one from the Alexandria database"}, "ground_state": {"method": "r²SCAN", "program": "our DFT code", "energy_above_hull_meV_per_atom": 39, "magnetic_order": "none"}, "run_times": {"this_property": ["Our DFT code, r²SCAN single point with Bader charges (5 atoms, 360 k-points): 24 s on 4 vCPUs (Intel Xeon)."]}}